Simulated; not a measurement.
{"formula": "Bi6TeO12", "space_group": "R-3", "property": "dielectric response", "method": {"name": "r²SCAN perturbation theory, at 0 K", "program": "dft", "known_error": "In our tests of r²SCAN on salts of Pb or Bi, without spin–orbit coupling, the static permittivity was typically 17% from the measured one and up to 68% (12 crystals), and no electronic permittivity under 10 was compared with a measurement."}, "notes": ["The indices and the reflectance, at normal incidence, hold well below the gap and above the vibrations, and the polarisability is by Clausius and Mossotti's relation. A single permittivity is a mean over directions, and the single index and the reflectance follow from the mean electronic permittivity. The principal indices are listed lowest first, and the birefringence is their spread.", "Tensors have x along a and y in the plane of a and b, and a Born tensor is that of the atom at its site's listed position, with a row for each direction of the field. An element's sites are numbered in the structure's order.", "The listed frequencies are harmonic, at Γ and transverse, with each degenerate set given once. Stability away from Γ wasn't calculated.", "The remaining notes are on the crystal's structure and ground state.", "With spin–orbit coupling a gap in r²SCAN is usually too narrow, so it needn't be nearer the real one than the gap without."], "structure": {"cell": {"a": 10.501, "c": 9.341}, "sites": [["Bi", "18f", 0.0459, 0.236, 0.6573], ["Te", "3a", 0, 0, 0], ["O", "18f", 0.0413, 0.1704, 0.8846], ["O", "18f", 0.0386, 0.1999, 0.3895]], "relaxed_in": "r²SCAN", "starting_structure": "a calculated one from the Open Quantum Materials Database"}, "values": {"static_permittivity": 25.9, "electronic_permittivity": 5.47, "ionic_permittivity": 20.4, "refractive_index": 2.34, "principal_refractive_indices": [2.298, 2.298, 2.421], "birefringence": 0.124, "reflectance_below_the_gap": 0.161, "electronic_polarisability_Å3_per_formula_unit": 42.5, "static_permittivity_tensor": [[19.8, 0, 0], [0, 19.8, 0], [0, 0, 38.1]], "electronic_permittivity_tensor": [[5.28, 0, 0], [0, 5.28, 0], [0, 0, 5.86]], "born_charges_e": [{"site": "Bi", "mean": 4.31, "tensor": [[4.47, 0.1, -0.31], [0.05, 3.7, 0.36], [-0.16, 0.32, 4.77]]}, {"site": "Te", "mean": 6.0, "tensor": [[6.07, -0.23, 0], [0.23, 6.07, 0], [0, 0, 5.86]]}, {"site": "O1", "mean": -2.59, "tensor": [[-1.79, 0.37, -0.16], [0.24, -2.55, 0.48], [-0.36, 1.02, -3.42]]}, {"site": "O2", "mean": -2.73, "tensor": [[-3.39, -0.63, 0.02], [-0.53, -2.46, 0.02], [0.08, -0.31, -2.33]]}], "infrared_active_frequencies_cm-1": [74, 80, 113, 127, 133, 161, 203, 216, 239, 262, 302, 308, 357, 416, 483, 535, 591, 612], "permittivity_that_each_adds": [1.27, 0.04, 2.42, 5.23, 0.46, 2.99, 0.56, 0.47, 3.34, 0.07, 1.06, 0.15, 1.24, 0.0, 0.02, 0.28, 0.35, 0.48], "other_optical_frequencies_cm-1": [68, 70, 91, 93, 132, 135, 153, 199, 218, 278, 305, 344, 354, 391, 466, 520, 603, 706], "highest_polar_longitudinal_frequency_cm-1": 682}, "ground_state": {"method": "r²SCAN", "program": "dft", "energy_above_hull_meV_per_atom": 12, "magnetic_order": "none"}, "notes_on_the_results": {"notes": ["Of the 20.4 that the ions add to the mean permittivity, 5.23 comes from the vibration at 127 cm⁻¹ (kinetic energy 57% Bi and 38% O), 3.34 from that at 239 cm⁻¹ (91% O) and 2.99 from that at 161 cm⁻¹ (55% O and 44% Bi). The lowest vibration that adds 0.1 or more is at 74 cm⁻¹ (75% Bi and 15% Te), and adds 1.27. The polar vibrations' mean frequency, weighted by what each adds and taken over inverse squares, is 143 cm⁻¹.", "The lowest optical vibration's kinetic energy is 96% Bi, and the highest one's 100% O.", "The structure's symmetry forbids piezoelectricity.", "The remaining notes are on the crystal's structure and ground state.", "Without spin–orbit coupling, a wide gap in r²SCAN of an oxide of Bi is typically within about 10% of the measured edge of absorption."]}, "run_times": {"this_property": ["r²SCAN DFPT Γ-point phonons, permittivity and Born charges with their ground state (19 atoms, 54 k-points, 96-point k-mesh for the field's response in a reduced basis): 5.3 min on 16 vCPUs (AMD EPYC)."]}}